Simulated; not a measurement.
{"series": "Added F atoms in amorphous In–Zn oxide (In:Zn = 1:2)", "what_changes": "the site", "about": "These values are gathered from the members' own records, and the series may have further members that aren't given here. A pair of members is compared in the methods that have both. The methods disagree on it if two put it in opposite orders, each by more than any stated margin, and it's otherwise too close to tell if one is within that margin. Signs are counted likewise. A percentage is null where the mean size is within the margin. Agreement between methods doesn't show that they're right.", "quantities": [{"quantity": "the formation energy at charge −1, in eV", "methods_and_checks": ["Plane-wave PAW DFT in our DFT code, in periodic amorphous cells of about 72 metal atoms that a learned potential quenched and r²SCAN relaxed. r²SCAN found the structures, and the hybrids are single points there. DD-PBE0 has 1/ε∞ of exact exchange, and HISS is a double range-separated hybrid. Each site is an O that was chosen at random, apart from its cell's others. \"HSE06, relaxed\" is no single point, but has each structure converged again in HSE06. At each charge DFT relaxed starting structures about the site. Where a first round of those gave a form of the wanted sort, with an even number of electrons, a learned potential proposed more. The lowest form of that sort was taken, which needn't be the lowest in the cell. Where hops were searched, it then settled, step by step, into any lower minimum that it reaches with its charge kept, either over less than 0.2 eV or, if that minimum is no hop away, by a way no higher than its lowest hop. The film wasn't annealed about it. Only the ion F⁻ was searched, between the film's atoms or in the place of an O that it pushes out. The first starts lay within about 3.5 Å of the chosen O, and were followed wherever they relaxed to. A formation energy has the Fermi level at the same method's conduction edge, counts F from ½F₂ at rest, and has Kumagai and Oba's correction for a charge's images. A site that has no such form, as one that traps nothing, has no value. At 30 sites of ten such defects in three compositions, r²SCAN's search was repeated with up to twice the starts and other random shakes. Of their 55 forms, 51 kept their energy within 0.05 eV. The other four differed by 0.3 to 0.5 eV (20 to 35% of r²SCAN's mean gap), two each way, so a search can miss a lower form. In cells four times as large, relaxed again in r²SCAN at the lower cutoff and with no new search, 55 formation energies moved by 0.13 eV, and 39 levels by 0.12 (root mean squares; both about 9% of that gap). Those of charged added O, of two holes and of two trapped electrons moved by up to 0.5. At the same structures, 16 r²SCAN levels differed in VASP by 0.04 eV, and 47 formation energies by 0.08 (root mean squares; 3 and 6% of that gap). No energy or level of this defect in an amorphous film was compared with a measurement, so those and their trends with composition are unchecked. In crystals, the enthalpies of making ZnF₂ and GaF₃ from their metals' oxides and F₂, with O₂ given off, were compared with measured ones, at 298 K and with r²SCAN's harmonic modes. HSE06's were 2.5% off (0.05 eV for each F; a root mean square), within our bar of 0.2 eV, r²SCAN's and DD-PBE0's 3%, and HISS's 6%. HSE06's gap of amorphous InGaZnO₄ is 21% under measured ones, and DD-PBE0's and HISS's are 8 to 9% over."], "members": [{"member": "cell 1, site 154", "note": "Its own metals are Zn3. Its defect led to a lower form of the cell.", "r²SCAN": -3.2, "HSE06": -3.16, "DD-PBE0": -3.48, "HSE06, relaxed": -3.18}, {"member": "cell 1, site 98", "note": "Its own metals are In2. Its defect led to a lower form of the cell.", "r²SCAN": -3.06, "HSE06": -3.05, "DD-PBE0": -3.36, "HSE06, relaxed": -3.07}, {"member": "cell 2, site 115", "note": "Its own metals are In3Zn2.", "r²SCAN": -2.97, "HSE06": -2.86, "DD-PBE0": -3.18, "HSE06, relaxed": -2.89}, {"member": "cell 2, site 96", "note": "Its own metals are InZn2.", "r²SCAN": -2.85, "HSE06": -2.87, "DD-PBE0": -3.18, "HSE06, relaxed": -2.89}, {"member": "cell 3, site 80", "note": "Its own metals are Zn3.", "r²SCAN": -3.03, "HSE06": -2.98, "DD-PBE0": -3.29, "HSE06, relaxed": -3.0}, {"member": "cell 3, site 97", "note": "Its own metals are InZn2.", "r²SCAN": -3.29, "HSE06": -3.27, "DD-PBE0": -3.58, "HSE06, relaxed": -3.3}, {"member": "cell 4, site 102", "note": "Its own metals are Zn3.", "r²SCAN": -2.54, "HSE06": -2.55, "DD-PBE0": -2.85, "HSE06, relaxed": -2.55}, {"member": "cell 4, site 146", "note": "Its own metals are In3Zn.", "r²SCAN": -3.07, "HSE06": -2.92, "DD-PBE0": -3.24, "HSE06, relaxed": -2.94}, {"member": "cell 5, site 111", "note": "Its own metals are InZn. A form of it settled lower while its hops were searched.", "r²SCAN": -2.75, "HSE06": -2.88, "DD-PBE0": -3.19}, {"member": "cell 5, site 74", "note": "Its own metals are In2Zn.", "r²SCAN": -2.85, "HSE06": -2.8, "DD-PBE0": -3.12, "HSE06, relaxed": -2.83}, {"member": "cell 6, site 130", "note": "Its own metals are In2.", "r²SCAN": -3.33, "HSE06": -3.29, "DD-PBE0": -3.6, "HSE06, relaxed": -3.31}, {"member": "cell 6, site 146", "note": "Its own metals are Zn4.", "r²SCAN": -2.74, "HSE06": -2.69, "DD-PBE0": -3.0, "HSE06, relaxed": -2.71}, {"member": "cell 7, site 103", "note": "Its own metals are In2Zn. A form of it settled lower while its hops were searched.", "r²SCAN": -2.99, "HSE06": -2.95, "DD-PBE0": -3.26, "HSE06, relaxed": -2.97}, {"member": "cell 7, site 140", "note": "Its own metals are Zn3.", "r²SCAN": -2.88, "HSE06": -2.83, "DD-PBE0": -3.14, "HSE06, relaxed": -2.84}], "agreement": {"margin": 0.05, "all methods": {"on_each_member's_sign": {"agree": 14, "disagree": 0}, "on_each_pair's_order": {"agree": 58, "disagree": 17, "too_close_to_tell": 16}}, "HSE06 against r²SCAN": {"on_each_member's_sign": {"agree": 14, "disagree": 0}, "on_each_pair's_order": {"agree": 72, "disagree": 1, "too_close_to_tell": 18}, "mean_difference": 0.0321, "mean_absolute_difference_as_percent_of_the_mean_size": 1.9, "mean_absolute_difference_in_changes_between_members_as_percent_of_their_mean_size": 25.9}, "DD-PBE0 against r²SCAN": {"on_each_member's_sign": {"agree": 14, "disagree": 0}, "on_each_pair's_order": {"agree": 73, "disagree": 1, "too_close_to_tell": 17}, "mean_difference": -0.28, "mean_absolute_difference_as_percent_of_the_mean_size": 9.4, "mean_absolute_difference_in_changes_between_members_as_percent_of_their_mean_size": 24.5}, "HSE06, relaxed against r²SCAN": {"on_each_member's_sign": {"agree": 13, "disagree": 0}, "on_each_pair's_order": {"agree": 64, "disagree": 0, "too_close_to_tell": 14}, "mean_difference": 0.0246, "mean_absolute_difference_as_percent_of_the_mean_size": 1.2, "mean_absolute_difference_in_changes_between_members_as_percent_of_their_mean_size": 18.2}}}, {"quantity": "the barrier of the lowest hop found at charge −1 (F moves to another place), in eV"}]}